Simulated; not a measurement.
{"formula": "Zn3Al5", "space_group": "P4/mmm", "property": "Bader charges", "method": {"name": "r²SCAN, with Bader's analysis of the density", "program": "our DFT code", "known_error": "In our tests on over 100 crystals, our DFT code's and VASP's mean charges of an element differed by 0.01 e in the median, and by about 0.3 e at most, in perchlorates, where our DFT code's match a calculation with all the electrons."}, "notes": ["Sites are numbered by element in the order of the structure's list, and are given only where an element's atoms differ by 0.05 e or more.", "A Bader charge is not an oxidation state: in a salt it's usually smaller, and in an alloy it also counts how the atoms share the space.", "Our own script averages the atoms' charges, and gives any maximum of the density on a bond between two like atoms of a non-metal or metalloid to those atoms.", "Electrons between the atoms, as in an electride, count as an atom's unless the density has a maximum there."], "values": {"mean_charges_e": {"Zn": -0.18, "Al": 0.11}, "charges_of_unlike_sites_e": {"Zn1": -0.01, "Zn2": -0.27, "Al1": -0.03, "Al2": 0.27, "Al3": 0.02}, "mean_basin_volumes_Å3": {"Zn": 15.4, "Al": 15.4}}, "structure": {"cell": {"a": 2.812, "c": 15.545}, "sites": [["Zn", "1a", 0, 0, 0], ["Zn", "2h", 0.5, 0.5, 0.1183], ["Al", "1b", 0, 0, 0.5], ["Al", "2g", 0, 0, 0.242], ["Al", "2h", 0.5, 0.5, 0.3721]], "relaxed_in": "r²SCAN", "starting_structure": "a calculated one from the Alexandria database"}, "ground_state": {"method": "r²SCAN", "program": "our DFT code", "energy_above_hull_meV_per_atom": 17, "magnetic_order": "none"}, "run_times": {"this_property": ["Our DFT code, r²SCAN single point with Bader charges (8 atoms, 784 k-points): 11 s on 4 vCPUs (AMD EPYC)."]}}